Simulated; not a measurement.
{"material": "Ru on AlN(0001)", "family": "contacts to nitride semiconductors", "design": {"semiconductor": "AlN", "face": "(0001)", "contact": "Ru"}, "name": "Ru on AlN(0001)", "semiconductor": "AlN", "semiconductor_face": "(0001)", "contact": "Ru", "contact_structure": "hcp", "contact_space_group": "P6_3/mmc", "spin": "none, so any magnetic order is left out", "terminating_element": null, "segregated_element": null, "method": "Periodic cells of alternating semiconductor and contact, each with two interfaces and its own orientation of the contact, which takes the strain. The learned potential PET-MAD chose each cell's endings and arrangement. Our DFT code then relaxed all but the semiconductor's middle in r²SCAN (PAW, 480 eV). A barrier joins r²SCAN's Fermi level to the bulk's HSE06 band edges through the electrostatic potential in that middle, with spin–orbit coupling in the valence edge. It is the named face's, and the interface energy is the mean of that face's and the opposite one's. The interface energy is against the bulk semiconductor and the strained contact, whose strain energy is the learned potential's, at the chemical potentials given, which are in the middle of any range that is left free, and against the pure element for any added atoms. That with no reservoir has each cell at the potentials that favour it least, of those that the two crystals allow. A relaxation has settled once its forces are under 0.12 eV/Å and the next step promises under 0.03 eV, or once they are under 0.35 eV/Å and two steps have gained under 0.03 eV.", "check_against_measurements": {"summary": "This method failed its comparison with measurements on such contacts. Against published electron barriers of 13 contacts on GaN and AlN, it was 1.16 eV off (root mean square), though studies of n-type and p-type layers differ by more than that among themselves. Within one study, the difference between two contacts was 1.00 eV off, which is worse than the 0.42 eV of predicting none. AlGaN₂, BN, most compounds and interface energies are unchecked. That comparison came before the search was made to favour stoichiometric faces, and a rerun of most of its cases was still worse than predicting none. The calculated gaps of GaN and AlN are 3.15 and 5.61 eV, against a measured 3.43 (Liu et al., MRS Proceedings) and 6.02 (Physical Review B 82, 075208, 2010). So these values are this method's, and aren't known to be a real contact's.", "properties": {}}, "notes": ["on this polar face the barrier is rough, as the potential's slope in the semiconductor's middle is followed in a straight line to the face", "every interface is clean and at 0 K; the search lets the outer 3 to 4 Å of each crystal mix, which for a reactive metal can take up most or all of the contact, as that may be only 11 Å thick", "the search is short and can miss the lowest arrangement, and the barriers have no image lowering or band bending", "the k-mesh is shifted to leave out the zone's centre, so states at a band's very edge aren't sampled; a negative barrier means that the Fermi level lies in the band, and its size is rough", "VASP supplied the band edges' small steps from the k-mesh to the true extrema, and the spin–orbit shift", "in choosing the cells, any more or less N than a stoichiometric face has was priced at whichever end of the semiconductor's range of chemical potentials favours it least", "the search could add or remove outer atoms, so the element that meets the contact needn't be the one that usually ends this face"], "electron_barrier_eV": 3.34, "hole_barrier_eV": 2.27, "hse06_band_gap_eV": 5.61, "interface_energy_J_per_m2": 2.92, "interface_energy_with_no_reservoir_J_per_m2": 2.92, "values_are": "means over the cells", "cells_without_a_result": 0, "barrier_standard_error_eV": 0.19, "barrier_standard_error_is": "from the 0.27 eV by which such a contact's cells usually scatter", "chemical_potentials_against_the_elements_eV": {"Al": -1.63, "N": -1.63, "Ru": 0.0}, "cells": [{"contact_face": "(0001)", "contact_strains_percent": [-0.5, -0.5], "area_angstrom2": 25.1, "formula": "Al27N27Ru32", "electron_barrier_eV": 3.36, "hole_barrier_eV": 2.25, "interface_energy_J_per_m2": 2.91, "rough_electron_barrier_at_the_opposite_face_eV": 3.23, "k_mesh": [6, 6, 1], "largest_force_eV_per_angstrom": 0.102, "relaxation_settled": true, "thickest_mixed_layer_angstrom": 0.0, "contact_atoms": 32, "contact_atoms_over_3.6_angstrom_from_the_semiconductors": 24, "structure_from_the_learned_potential": {"lattice_angstrom": [[0.0, 5.38, 0.0], [-4.659, -2.69, 0.0], [0.454, 1.574, 39.932]], "species": ["Ru", "Ru", "Ru", "Ru", "Ru", "Ru", "Ru", "Ru", "N", "N", "N", "Al", "Al", "Al", "N", "N", "N", "Al", "Al", "Al", "N", "N", "N", "Al", "Al", "Al", "N", "N", "N", "Al", "Al", "Al", "N", "N", "N", "Al", "Al", "Al", "N", "N", "N", "Al", "Al", "Al", "N", "N", "N", "Al", "Al", "Al", "N", "N", "N", "Al", "Al", "Al", "N", "N", "N", "Al", "Al", "Al", "Ru", "Ru", "Ru", "Ru", "Ru", "Ru", "Ru", "Ru", "Ru", "Ru", "Ru", "Ru", "Ru", "Ru", "Ru", "Ru", "Ru", "Ru", "Ru", "Ru", "Ru", "Ru", "Ru", "Ru"], "cartesian_positions_angstrom": [[-2.836, 0.734, -14.375], [-0.501, 2.01, -14.351], [-0.549, 4.7, -14.349], [-2.866, 3.377, -14.343], [-2.197, -0.587, -12.318], [-4.334, 0.654, -12.317], [-1.974, 2.153, -12.267], [-4.445, -2.145, -12.254], [-3.104, -0.016, -10.307], [-1.563, 2.67, -10.222], [-4.642, -2.672, -10.192], [-1.539, 4.474, -9.668], [-3.105, 1.783, -9.664], [-4.659, -0.897, -9.659], [-1.556, -0.898, -7.778], [-3.108, 1.779, -7.767], [-4.653, -0.887, -7.763], [-4.658, -2.689, -7.178], [-1.556, 2.686, -7.173], [-3.104, -0.004, -7.16], [-3.104, -0.003, -5.27], [-0.001, -0.001, -5.279], [-1.554, 2.689, -5.276], [-0.001, 1.792, -4.679], [-1.552, 4.481, -4.677], [-3.107, 1.792, -4.678], [0.0, 1.793, -2.781], [-1.553, 4.483, -2.781], [-3.106, 1.793, -2.781], [-3.106, 0.0, -2.193], [0.0, 0.0, -2.193], [-1.553, 2.69, -2.193], [-3.106, 0.0, -0.294], [0.0, 0.0, -0.294], [-1.553, 2.69, -0.294], [0.0, 1.793, 0.294], [-1.553, 4.483, 0.294], [-3.106, 1.793, 0.294], [0.0, 1.793, 2.193], [-1.553, 4.483, 2.193], [-3.106, 1.793, 2.193], [-3.106, 0.0, 2.781], [0.0, 0.0, 2.781], [-1.553, 2.69, 2.781], [-3.106, 0.0, 4.684], [-0.0, 0.001, 4.685], [-1.554, 2.69, 4.685], [-0.0, 1.795, 5.267], [-1.553, 4.483, 5.266], [-3.107, 1.794, 5.267], [-1.551, 4.484, 7.176], [-3.109, 1.794, 7.178], [-4.659, -0.892, 7.177], [-1.557, 2.691, 7.751], [-0.002, 0.006, 7.751], [-3.102, -0.0, 7.752], [-0.004, 0.014, 9.671], [-1.565, 2.686, 9.671], [-3.096, -0.006, 9.674], [-3.133, 1.783, 10.29], [-0.001, 1.822, 10.295], [-1.532, 4.469, 10.301], [-0.07, 3.61, 12.72], [-2.421, -0.401, 12.737], [-0.082, 0.889, 12.748], [-2.378, 2.271, 12.753], [-1.62, 3.649, 14.841], [-3.924, 2.244, 14.843], [-1.625, 0.918, 14.844], [-3.984, -0.443, 14.843], [-0.07, 0.911, 16.989], [-2.409, -0.421, 16.989], [-0.071, 3.61, 16.99], [-2.393, 2.272, 16.989], [-3.949, 2.263, 19.13], [-1.621, 3.615, 19.13], [-3.956, -0.428, 19.129], [-1.624, 0.921, 19.128], [-0.073, 0.916, 21.274], [-2.403, -0.423, 21.271], [-0.066, 3.607, 21.272], [-2.396, 2.271, 21.274], [-3.95, 2.262, 23.403], [-1.613, 3.622, 23.405], [-3.952, -0.435, 23.408], [-1.628, 0.92, 23.401]]}, "structure_relaxed_in_r2scan": {"lattice_angstrom": [[0.0, 5.38, 0.0], [-4.659, -2.69, 0.0], [0.467, 1.54, 39.921]], "species": ["Ru", "Ru", "Ru", "Ru", "Ru", "Ru", "Ru", "Ru", "N", "N", "N", "Al", "Al", "Al", "N", "N", "N", "Al", "Al", "Al", "N", "N", "N", "Al", "Al", "Al", "N", "N", "N", "Al", "Al", "Al", "N", "N", "N", "Al", "Al", "Al", "N", "N", "N", "Al", "Al", "Al", "N", "N", "N", "Al", "Al", "Al", "N", "N", "N", "Al", "Al", "Al", "N", "N", "N", "Al", "Al", "Al", "Ru", "Ru", "Ru", "Ru", "Ru", "Ru", "Ru", "Ru", "Ru", "Ru", "Ru", "Ru", "Ru", "Ru", "Ru", "Ru", "Ru", "Ru", "Ru", "Ru", "Ru", "Ru", "Ru", "Ru"], "cartesian_positions_angstrom": [[-2.863, 0.765, -14.368], [-0.524, 2.057, -14.362], [-0.564, 4.758, -14.356], [-2.879, 3.42, -14.353], [-2.205, -0.554, -12.328], [-4.384, 0.714, -12.338], [-2.0, 2.167, -12.297], [-4.452, -2.09, -12.283], [-3.098, -0.016, -10.271], [-1.559, 2.668, -10.212], [-4.641, -2.676, -10.192], [-1.541, 4.474, -9.667], [-3.101, 1.782, -9.667], [-4.652, -0.899, -9.663], [-1.552, -0.899, -7.762], [-3.107, 1.783, -7.756], [-4.655, -0.889, -7.754], [-4.657, -2.689, -7.178], [-1.554, 2.687, -7.174], [-3.103, -0.003, -7.165], [-3.104, -0.001, -5.266], [-0.0, -0.0, -5.273], [-1.554, 2.689, -5.271], [-0.0, 1.793, -4.683], [-1.551, 4.482, -4.682], [-3.106, 1.794, -4.683], [0.0, 1.793, -2.781], [-1.553, 4.483, -2.781], [-3.106, 1.793, -2.781], [-3.106, 0.0, -2.193], [0.0, 0.0, -2.193], [-1.553, 2.69, -2.193], [-3.106, 0.0, -0.294], [0.0, 0.0, -0.294], [-1.553, 2.69, -0.294], [0.0, 1.793, 0.294], [-1.553, 4.483, 0.294], [-3.106, 1.793, 0.294], [0.0, 1.793, 2.193], [-1.553, 4.483, 2.193], [-3.106, 1.793, 2.193], [-3.106, 0.0, 2.781], [0.0, 0.0, 2.781], [-1.553, 2.69, 2.781], [-3.107, 0.0, 4.678], [-0.001, 0.0, 4.678], [-1.554, 2.69, 4.678], [-0.001, 1.794, 5.272], [-1.554, 4.483, 5.271], [-3.107, 1.793, 5.272], [-1.554, 4.482, 7.168], [-3.11, 1.792, 7.17], [-4.66, -0.894, 7.169], [-1.558, 2.689, 7.761], [-0.003, 0.003, 7.761], [-3.104, -0.002, 7.763], [-0.004, 0.007, 9.659], [-1.562, 2.686, 9.659], [-3.101, -0.005, 9.666], [-3.126, 1.784, 10.293], [-0.004, 1.812, 10.292], [-1.536, 4.471, 10.297], [-0.073, 3.619, 12.762], [-2.4, -0.411, 12.788], [-0.082, 0.929, 12.795], [-2.406, 2.268, 12.796], [-1.628, 3.64, 14.878], [-3.937, 2.256, 14.875], [-1.626, 0.926, 14.878], [-3.982, -0.421, 14.877], [-0.072, 0.922, 16.998], [-2.413, -0.411, 17.001], [-0.075, 3.621, 17.004], [-2.395, 2.283, 17.002], [-3.96, 2.263, 19.15], [-1.632, 3.612, 19.151], [-3.966, -0.428, 19.147], [-1.632, 0.92, 19.148], [-0.077, 0.93, 21.279], [-2.4, -0.412, 21.277], [-0.072, 3.622, 21.278], [-2.405, 2.275, 21.279], [-3.963, 2.266, 23.425], [-1.627, 3.616, 23.418], [-3.959, -0.428, 23.422], [-1.637, 0.923, 23.425]]}}, {"contact_face": "(0001)", "contact_strains_percent": [1.3, 1.3], "area_angstrom2": 58.5, "formula": "Al63N63Ru72", "electron_barrier_eV": 3.31, "hole_barrier_eV": 2.3, "interface_energy_J_per_m2": 2.94, "rough_electron_barrier_at_the_opposite_face_eV": 3.03, "k_mesh": [4, 4, 1], "largest_force_eV_per_angstrom": 0.057, "relaxation_settled": true, "thickest_mixed_layer_angstrom": 0.0, "contact_atoms": 72, "contact_atoms_over_3.6_angstrom_from_the_semiconductors": 54, "structure_from_the_learned_potential": {"lattice_angstrom": [[-1.553, 8.069, 0.0], [-6.212, -5.38, 0.0], [0.049, -4.207, 39.703]], "species": ["Ru", "Ru", "Ru", "Ru", "Ru", "Ru", "Ru", "Ru", "Ru", "Ru", "Ru", "Ru", "Ru", "Ru", "Ru", "Ru", "Ru", "Ru", "N", "N", "N", "N", "N", "N", "N", "Al", "Al", "Al", "Al", "Al", "Al", "Al", "N", "N", "N", "N", "N", "N", "N", "Al", "Al", "Al", "Al", "Al", "Al", "Al", "N", "N", "N", "N", "N", "N", "N", "Al", "Al", "Al", "Al", "Al", "Al", "Al", "N", "N", "N", "N", "N", "N", "N", "Al", "Al", "Al", "Al", "Al", "Al", "Al", "N", "N", "N", "N", "N", "N", "N", "Al", "Al", "Al", "Al", "Al", "Al", "Al", "N", "N", "N", "N", "N", "N", "N", "Al", "Al", "Al", "Al", "Al", "Al", "Al", "N", "N", "N", "N", "N", "N", "N", "Al", "Al", "Al", "Al", "Al", "Al", "Al", "N", "N", "N", "N", "N", "N", "N", "Al", "Al", "Al", "Al", "Al", "Al", "Al", "N", "N", "N", "N", "N", "N", "N", "Al", "Al", "Al", "Al", "Al", "Al", "Al", "Ru", "Ru", "Ru", "Ru", "Ru", "Ru", "Ru", "Ru", "Ru", "Ru", "Ru", "Ru", "Ru", "Ru", "Ru", "Ru", "Ru", "Ru", "Ru", "Ru", "Ru", "Ru", "Ru", "Ru", "Ru", "Ru", "Ru", "Ru", "Ru", "Ru", "Ru", "Ru", "Ru", "Ru", "Ru", "Ru", "Ru", "Ru", "Ru", "Ru", "Ru", "Ru", "Ru", "Ru", "Ru", "Ru", "Ru", "Ru", "Ru", "Ru", "Ru", "Ru", "Ru", "Ru"], "cartesian_positions_angstrom": [[-4.108, -2.991, -14.323], [-5.206, 2.358, -14.323], [-6.236, -4.747, -14.324], [-3.092, 4.159, -14.289], [-6.723, -2.061, -14.289], [-7.287, 0.593, -14.288], [-2.605, 1.486, -14.237], [-4.654, -0.302, -14.235], [-2.081, -1.184, -14.237], [-5.595, -3.213, -12.311], [-4.65, 3.759, -12.31], [-6.857, 2.147, -12.308], [-1.952, 2.957, -12.21], [-6.25, -0.475, -12.21], [-2.679, 5.588, -12.21], [-4.179, 1.251, -12.172], [-1.5, 0.302, -12.178], [-3.657, -1.549, -12.171], [-3.106, -0.005, -10.36], [-4.658, -2.684, -10.308], [-4.65, 2.68, -10.307], [-0.006, -0.009, -10.305], [-1.579, 2.698, -10.156], [-3.081, 5.392, -10.156], [-6.21, -0.034, -10.155], [-4.647, 4.49, -9.677], [-6.208, 1.773, -9.676], [-6.226, -3.586, -9.677], [-3.103, 1.794, -9.663], [-4.665, -0.902, -9.662], [-1.549, -0.904, -9.663], [-1.553, 4.478, -9.625], [-6.206, -3.591, -7.788], [-4.664, 4.478, -7.788], [-6.212, 1.798, -7.787], [-3.12, 1.778, -7.776], [-4.64, -0.904, -7.775], [-1.558, -0.878, -7.776], [-1.554, 4.481, -7.73], [-3.108, 5.384, -7.174], [-1.557, 2.684, -7.174], [-6.207, -0.003, -7.173], [-4.662, 2.689, -7.17], [-4.658, -2.695, -7.17], [-6.209, -5.379, -7.17], [-3.106, -0.001, -7.155], [-4.66, -2.693, -5.28], [-6.207, 0.001, -5.279], [-3.106, -0.001, -5.27], [-4.66, 2.69, -5.28], [0.002, -0.001, -5.28], [-1.554, 2.682, -5.279], [-3.111, 5.382, -5.279], [-6.213, -3.588, -4.675], [-1.553, 4.482, -4.685], [-4.66, -0.899, -4.674], [-6.211, 1.792, -4.675], [-1.552, -0.898, -4.674], [-3.107, 1.793, -4.674], [-4.659, 4.483, -4.675], [-6.212, -3.586, -2.781], [-1.553, 4.483, -2.781], [-4.659, -0.897, -2.781], [-6.212, 1.793, -2.781], [-1.553, -0.897, -2.781], [-3.106, 1.793, -2.781], [-4.659, 4.483, -2.781], [-4.659, -2.69, -2.193], [-6.212, 0.0, -2.193], [-3.106, 0.0, -2.193], [-4.659, 2.69, -2.193], [0.0, 0.0, -2.193], [-1.553, 2.69, -2.193], [-3.106, 5.38, -2.193], [-4.659, -2.69, -0.294], [-6.212, 0.0, -0.294], [-3.106, 0.0, -0.294], [-4.659, 2.69, -0.294], [0.0, 0.0, -0.294], [-1.553, 2.69, -0.294], [-3.106, 5.38, -0.294], [-6.212, -3.586, 0.294], [-1.553, 4.483, 0.294], [-4.659, -0.897, 0.294], [-6.212, 1.793, 0.294], [-1.553, -0.897, 0.294], [-3.106, 1.793, 0.294], [-4.659, 4.483, 0.294], [-6.212, -3.586, 2.193], [-1.553, 4.483, 2.193], [-4.659, -0.897, 2.193], [-6.212, 1.793, 2.193], [-1.553, -0.897, 2.193], [-3.106, 1.793, 2.193], [-4.659, 4.483, 2.193], [-4.659, -2.69, 2.781], [-6.212, 0.0, 2.781], [-3.106, 0.0, 2.781], [-4.659, 2.69, 2.781], [0.0, 0.0, 2.781], [-1.553, 2.69, 2.781], [-3.106, 5.38, 2.781], [-4.659, -2.688, 4.684], [-6.212, -0.001, 4.686], [-3.106, 0.0, 4.684], [-4.657, 2.688, 4.684], [-0.002, -0.001, 4.684], [-1.553, 2.691, 4.686], [-3.106, 5.38, 4.686], [-6.211, -3.587, 5.264], [-1.553, 4.484, 5.269], [-4.658, -0.894, 5.268], [-6.212, 1.794, 5.264], [-1.555, -0.896, 5.268], [-3.104, 1.792, 5.268], [-4.66, 4.483, 5.264], [-6.21, 1.798, 7.169], [-4.662, 4.484, 7.17], [-6.208, -3.587, 7.171], [-1.553, 4.484, 7.184], [-3.102, 1.788, 7.182], [-1.559, -0.896, 7.182], [-4.655, -0.888, 7.182], [-4.66, -2.684, 7.746], [-4.656, 2.692, 7.745], [-0.0, -0.002, 7.746], [-6.211, 0.011, 7.751], [-3.114, 5.377, 7.751], [-1.545, 2.686, 7.75], [-3.105, 0.001, 7.767], [-4.646, 2.687, 9.658], [-0.009, -0.011, 9.66], [-4.664, -2.672, 9.662], [-1.532, 2.679, 9.664], [-6.213, 0.025, 9.666], [-3.128, 5.368, 9.667], [-3.104, -0.0, 9.723], [-1.556, 4.484, 10.266], [-6.183, -3.6, 10.294], [-4.689, 4.464, 10.294], [-6.214, 1.826, 10.297], [-3.08, 1.803, 10.302], [-4.681, -0.874, 10.305], [-1.556, -0.924, 10.307], [-3.075, -0.02, 12.579], [-6.18, 3.564, 12.672], [-1.989, 7.153, 12.696], [-4.067, 5.339, 12.698], [-5.694, 0.851, 12.697], [-5.167, -1.863, 12.696], [-3.613, 2.71, 12.702], [-1.008, 1.81, 12.706], [-1.517, 4.46, 12.803], [-2.03, -1.177, 14.753], [-5.16, 2.34, 14.759], [-4.594, -0.349, 14.753], [-4.068, -3.013, 14.76], [-6.189, -4.773, 14.76], [-2.592, 1.459, 14.757], [-7.213, 0.59, 14.815], [-6.679, -2.12, 14.818], [-3.079, 4.158, 14.82], [-1.01, 1.769, 16.907], [-3.071, -0.022, 16.908], [-2.039, 7.166, 16.908], [-5.125, -1.818, 16.909], [-4.101, 5.37, 16.908], [-1.516, 4.463, 16.922], [-6.175, 3.565, 16.896], [-3.598, 2.658, 16.908], [-5.65, 0.866, 16.907], [-6.172, -4.798, 19.024], [-2.03, -1.214, 19.029], [-7.207, 0.582, 19.029], [-4.1, -3.014, 19.026], [-3.072, 4.163, 19.029], [-6.69, -2.115, 19.029], [-5.141, 2.37, 19.026], [-2.554, 1.473, 19.029], [-4.618, -0.324, 19.031], [-1.001, 1.768, 21.152], [-3.061, -0.023, 21.154], [-2.031, 7.159, 21.152], [-5.138, -1.823, 21.151], [-4.104, 5.359, 21.155], [-1.519, 4.466, 21.149], [-6.171, 3.563, 21.156], [-3.585, 2.671, 21.155], [-5.648, 0.878, 21.151], [-6.166, -4.794, 23.274], [-2.025, -1.223, 23.275], [-7.204, 0.592, 23.248], [-4.101, -3.025, 23.273], [-3.077, 4.172, 23.273], [-6.703, -2.119, 23.248], [-5.122, 2.377, 23.273], [-2.556, 1.474, 23.275], [-4.606, -0.329, 23.25]]}, "structure_relaxed_in_r2scan": {"lattice_angstrom": [[-1.553, 8.069, 0.0], [-6.212, -5.38, 0.0], [0.039, -4.183, 39.776]], "species": ["Ru", "Ru", "Ru", "Ru", "Ru", "Ru", "Ru", "Ru", "Ru", "Ru", "Ru", "Ru", "Ru", "Ru", "Ru", "Ru", "Ru", "Ru", "N", "N", "N", "N", "N", "N", "N", "Al", "Al", "Al", "Al", "Al", "Al", "Al", "N", "N", "N", "N", "N", "N", "N", "Al", "Al", "Al", "Al", "Al", "Al", "Al", "N", "N", "N", "N", "N", "N", "N", "Al", "Al", "Al", "Al", "Al", "Al", "Al", "N", "N", "N", "N", "N", "N", "N", "Al", "Al", "Al", "Al", "Al", "Al", "Al", "N", "N", "N", "N", "N", "N", "N", "Al", "Al", "Al", "Al", "Al", "Al", "Al", "N", "N", "N", "N", "N", "N", "N", "Al", "Al", "Al", "Al", "Al", "Al", "Al", "N", "N", "N", "N", "N", "N", "N", "Al", "Al", "Al", "Al", "Al", "Al", "Al", "N", "N", "N", "N", "N", "N", "N", "Al", "Al", "Al", "Al", "Al", "Al", "Al", "N", "N", "N", "N", "N", "N", "N", "Al", "Al", "Al", "Al", "Al", "Al", "Al", "Ru", "Ru", "Ru", "Ru", "Ru", "Ru", "Ru", "Ru", "Ru", "Ru", "Ru", "Ru", "Ru", "Ru", "Ru", "Ru", "Ru", "Ru", "Ru", "Ru", "Ru", "Ru", "Ru", "Ru", "Ru", "Ru", "Ru", "Ru", "Ru", "Ru", "Ru", "Ru", "Ru", "Ru", "Ru", "Ru", "Ru", "Ru", "Ru", "Ru", "Ru", "Ru", "Ru", "Ru", "Ru", "Ru", "Ru", "Ru", "Ru", "Ru", "Ru", "Ru", "Ru", "Ru"], "cartesian_positions_angstrom": [[-4.111, -3.026, -14.345], [-5.185, 2.333, -14.348], [-6.217, -4.788, -14.348], [-3.099, 4.141, -14.318], [-6.725, -2.109, -14.32], [-7.261, 0.558, -14.326], [-2.592, 1.458, -14.304], [-4.647, -0.341, -14.306], [-2.06, -1.222, -14.303], [-5.59, -3.247, -12.323], [-4.664, 3.716, -12.323], [-6.834, 2.112, -12.332], [-1.98, 2.932, -12.259], [-6.227, -0.517, -12.267], [-2.65, 5.587, -12.262], [-4.16, 1.179, -12.286], [-1.499, 0.285, -12.278], [-3.629, -1.567, -12.29], [-3.104, 0.002, -10.277], [-4.671, -2.692, -10.274], [-4.654, 2.702, -10.263], [0.004, -0.012, -10.277], [-1.583, 2.7, -10.177], [-3.078, 5.399, -10.18], [-6.204, -0.031, -10.186], [-4.65, 4.498, -9.67], [-6.204, 1.78, -9.67], [-6.228, -3.588, -9.669], [-3.114, 1.797, -9.664], [-4.657, -0.905, -9.67], [-1.546, -0.895, -9.667], [-1.55, 4.482, -9.642], [-6.213, -3.59, -7.768], [-4.661, 4.488, -7.768], [-6.209, 1.795, -7.769], [-3.117, 1.789, -7.759], [-4.649, -0.901, -7.764], [-1.554, -0.884, -7.762], [-1.552, 4.484, -7.735], [-3.105, 5.386, -7.173], [-1.558, 2.688, -7.173], [-6.207, -0.002, -7.173], [-4.661, 2.695, -7.172], [-4.661, -2.691, -7.172], [-6.21, -5.38, -7.171], [-3.106, 0.001, -7.166], [-4.661, -2.69, -5.273], [-6.208, 0.002, -5.272], [-3.106, 0.0, -5.268], [-4.66, 2.693, -5.273], [0.002, -0.0, -5.272], [-1.554, 2.687, -5.272], [-3.109, 5.383, -5.272], [-6.213, -3.587, -4.68], [-1.553, 4.484, -4.685], [-4.659, -0.896, -4.68], [-6.21, 1.794, -4.68], [-1.553, -0.896, -4.68], [-3.107, 1.794, -4.68], [-4.66, 4.485, -4.68], [-6.212, -3.586, -2.781], [-1.553, 4.483, -2.781], [-4.659, -0.897, -2.781], [-6.212, 1.793, -2.781], [-1.553, -0.897, -2.781], [-3.106, 1.793, -2.781], [-4.659, 4.483, -2.781], [-4.659, -2.69, -2.193], [-6.212, 0.0, -2.193], [-3.106, 0.0, -2.193], [-4.659, 2.69, -2.193], [0.0, 0.0, -2.193], [-1.553, 2.69, -2.193], [-3.106, 5.38, -2.193], [-4.659, -2.69, -0.294], [-6.212, 0.0, -0.294], [-3.106, 0.0, -0.294], [-4.659, 2.69, -0.294], [0.0, 0.0, -0.294], [-1.553, 2.69, -0.294], [-3.106, 5.38, -0.294], [-6.212, -3.586, 0.294], [-1.553, 4.483, 0.294], [-4.659, -0.897, 0.294], [-6.212, 1.793, 0.294], [-1.553, -0.897, 0.294], [-3.106, 1.793, 0.294], [-4.659, 4.483, 0.294], [-6.212, -3.586, 2.193], [-1.553, 4.483, 2.193], [-4.659, -0.897, 2.193], [-6.212, 1.793, 2.193], [-1.553, -0.897, 2.193], [-3.106, 1.793, 2.193], [-4.659, 4.483, 2.193], [-4.659, -2.69, 2.781], [-6.212, 0.0, 2.781], [-3.106, 0.0, 2.781], [-4.659, 2.69, 2.781], [0.0, 0.0, 2.781], [-1.553, 2.69, 2.781], [-3.106, 5.38, 2.781], [-4.66, -2.688, 4.679], [-6.212, -0.001, 4.681], [-3.106, 0.0, 4.679], [-4.658, 2.69, 4.679], [-0.002, -0.0, 4.679], [-1.554, 2.69, 4.681], [-3.106, 5.381, 4.681], [-6.212, -3.587, 5.269], [-1.554, 4.484, 5.272], [-4.658, -0.895, 5.273], [-6.213, 1.794, 5.268], [-1.556, -0.896, 5.273], [-3.107, 1.791, 5.273], [-4.66, 4.483, 5.269], [-6.212, 1.797, 7.164], [-4.664, 4.483, 7.165], [-6.21, -3.588, 7.165], [-1.554, 4.484, 7.173], [-3.106, 1.788, 7.175], [-1.559, -0.895, 7.175], [-4.656, -0.892, 7.176], [-4.662, -2.688, 7.76], [-4.659, 2.691, 7.759], [-0.0, -0.002, 7.759], [-6.212, 0.008, 7.76], [-3.114, 5.378, 7.76], [-1.549, 2.686, 7.758], [-3.106, 0.001, 7.778], [-4.656, 2.689, 9.657], [-0.004, -0.003, 9.659], [-4.662, -2.682, 9.661], [-1.542, 2.683, 9.652], [-6.212, 0.015, 9.657], [-3.12, 5.374, 9.658], [-3.105, 0.002, 9.709], [-1.555, 4.482, 10.274], [-6.197, -3.591, 10.299], [-4.675, 4.471, 10.301], [-6.216, 1.811, 10.306], [-3.091, 1.808, 10.302], [-4.678, -0.884, 10.3], [-1.549, -0.915, 10.304], [-3.058, -0.031, 12.698], [-6.17, 3.558, 12.761], [-2.012, 7.141, 12.776], [-4.089, 5.326, 12.773], [-5.678, 0.867, 12.775], [-5.147, -1.85, 12.77], [-3.581, 2.68, 12.776], [-0.981, 1.794, 12.782], [-1.517, 4.457, 12.83], [-2.019, -1.192, 14.833], [-5.134, 2.355, 14.825], [-4.594, -0.34, 14.832], [-4.078, -3.007, 14.832], [-6.172, -4.786, 14.827], [-2.569, 1.474, 14.833], [-7.196, 0.579, 14.862], [-6.69, -2.114, 14.866], [-3.065, 4.172, 14.87], [-1.004, 1.756, 16.948], [-3.064, -0.03, 16.952], [-2.029, 7.144, 16.948], [-5.133, -1.83, 16.951], [-4.097, 5.355, 16.953], [-1.511, 4.451, 16.96], [-6.171, 3.551, 16.943], [-3.587, 2.656, 16.951], [-5.646, 0.854, 16.948], [-6.164, -4.797, 19.084], [-2.022, -1.209, 19.089], [-7.198, 0.584, 19.087], [-4.094, -3.007, 19.086], [-3.057, 4.17, 19.091], [-6.686, -2.114, 19.088], [-5.132, 2.374, 19.088], [-2.544, 1.476, 19.092], [-4.613, -0.321, 19.089], [-0.996, 1.755, 21.198], [-3.066, -0.038, 21.191], [-2.03, 7.135, 21.195], [-5.136, -1.832, 21.196], [-4.1, 5.343, 21.195], [-1.514, 4.446, 21.199], [-6.169, 3.549, 21.197], [-3.582, 2.655, 21.196], [-5.653, 0.857, 21.193], [-6.172, -4.799, 23.336], [-2.022, -1.209, 23.34], [-7.199, 0.598, 23.33], [-4.09, -3.012, 23.332], [-3.064, 4.177, 23.336], [-6.691, -2.119, 23.325], [-5.119, 2.376, 23.333], [-2.542, 1.474, 23.334], [-4.6, -0.324, 23.325]]}}], "run_times": ["structure search with the learned potential PET-MAD, 2 runs (86 to 198 atoms): 341 to 862 s each on 16 vCPUs (AMD EPYC).", "r²SCAN relaxation in our DFT code, 2 runs (86 to 198 atoms): 318 to 345 s each on 16 vCPUs (AMD EPYC).", "r²SCAN single point in our DFT code (86 atoms): 238 s on 16 vCPUs (AMD EPYC).", "r²SCAN single point in our DFT code (198 atoms): 303 s on 16 vCPUs (Intel Xeon)."]}